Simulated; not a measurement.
{"formula": "KMn4(PO4)3", "space_group": "Pnma", "property": "refractive index and optical absorption", "method": {"name": "r²SCAN+U by independent particles, moved to HSE06's gap, without excitons, local fields, phonons or spin–orbit coupling", "program": "dft", "known_error": "We have no test on magnets, and in our tests on 54 other crystals with direct gaps over 1.2 eV, it missed the refractive index measured below the gap by 3% on average."}, "notes": ["In a magnet one shift for all transitions is crude, and those within an ion's own shell, which colour many such crystals, are missing.", "The onsets share the error of HSE06's gap. We have no test on such salts of divalent manganese, and in our tests on ten ionic halides without moments, to which it gave 4 to 6 eV, HSE06 was 1.1 to 2.6 eV narrower than the measured band gap.", "The remaining notes are on the crystal's structure and ground state.", "In our tests on oxides of divalent Mn or Ni, the gap in r²SCAN with a U was mostly too narrow, by up to 1.8 eV.", "r²SCAN+U can choose the wrong magnetic order, or give one to a crystal that really has none."], "values": {"refractive_index_at_long_wavelengths": 1.65, "electronic_permittivity": 2.71, "refractive_index_at_589_nm": 1.66, "refractive_index_at_589_nm_by_polarisation": {"along a": 1.66, "along b": 1.67, "along c": 1.66}, "birefringence_at_long_wavelengths": 0.01, "birefringence_at_589_nm": 0.011, "abbe_number": 59, "onset_of_direct_absorption_at_1_per_μm_eV": 5.57, "onset_above_band_gap_eV": 1.15, "onset_of_direct_absorption_at_10_per_μm_eV": 6.95, "direct_absorption_at_589_nm_per_μm": 0, "efficiency_of_an_ideal_solar_cell_0.5_μm_thick_by_direct_absorption_percent": 0.0}, "structure": {"cell": {"a": 10.022, "b": 6.557, "c": 16.155}, "sites": [["K", "4c", 0.2414, 0.25, 0.2142], ["Mn", "4c", 0.0737, 0.25, 0.6262], ["Mn", "4c", 0.4646, 0.25, 0.6325], ["Mn", "8d", 0.245, 0.5007, 0.4484], ["P", "4c", 0.0249, 0.25, 0.06], ["P", "4c", 0.2964, 0.25, 0.7777], ["P", "4c", 0.4499, 0.25, 0.0528], ["O", "4c", 0.1045, 0.25, 0.4473], ["O", "4c", 0.1145, 0.25, 0.9795], ["O", "4c", 0.256, 0.25, 0.6854], ["O", "4c", 0.3769, 0.25, 0.4717], ["O", "4c", 0.4023, 0.25, 0.9597], ["O", "4c", 0.4516, 0.25, 0.7708], ["O", "8d", 0.0531, 0.0593, 0.1102], ["O", "8d", 0.1079, 0.5579, 0.5918], ["O", "8d", 0.2446, 0.0593, 0.8223]], "relaxed_in": "r²SCAN+U (U = 1.7 eV on Mn)", "starting_structure": "a calculated one from the Materials Project"}, "ground_state": {"method": "r²SCAN+U", "program": "dft", "energy_above_hull_meV_per_atom": 0, "magnetic_order": "antiferromagnetic"}, "notes_on_the_results": {"notes": ["Every transition is moved up by 1.02 eV, which makes the least direct gap 4.57 eV, as in HSE06. The band gap in HSE06 is 4.42 eV, and without phonons nothing is absorbed between the two.", "The transition across r²SCAN+U's least direct gap, at Γ, is forbidden or nearly so: its Kane energy 2|p|²/m is under 0.01 eV. The first transition at that point whose mean Kane energy is 1 eV or more lies 3.01 eV higher.", "Direct absorption that is under 1 per μm, but can still matter in a thick piece, begins at the least direct gap of 4.57 eV.", "Some polarisation reaches 1 per μm at 5.54 eV, and at 5.64 eV all of them do, a spread of 0.10 eV. By axis, it is first reached at 5.55 eV along a, 5.54 eV along b and 5.64 eV along c."]}, "run_times": {"this_property": ["HSE06 single point with band energies (80 atoms, 4 k-points, bands at 1 k-point, spin-polarised): 2.6 min on 32 vCPUs (Intel Xeon).", "r²SCAN+U single point with independent-particle optics (80 atoms, 40 k-points, 20-point k-mesh for the optics, 622 bands, k·p interpolation between the k-points, spin-polarised): 13 min on 16 vCPUs (Intel Xeon).", "r²SCAN+U single point with independent-particle optics (80 atoms, 40 k-points, 1 k-point for the optics, 214 empty bands, spin-polarised): 19 min on 16 vCPUs (Intel Xeon).", "Together these used 9.9 vCPU-hours."]}}